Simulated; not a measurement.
{"formula": "La4N", "space_group": "Pm-3m", "property": "plasma frequency and Fermi velocity", "method": {"name": "r²SCAN+rVV10", "program": "The DFT code and BoltzTraP2 26.3.1", "known_error": "In our tests on 28 metals, its plasma frequencies missed the measured ones by 13% in the median and were mostly too high, most of all in the magnets Fe and FeSn, at 1.7 and 2.6 times the measured."}, "notes": ["BoltzTraP2 interpolated the bands from 1710 irreducible k-points. The sums over the Fermi surface are at 300 K, without spin–orbit coupling, averaged over magnetic domains. The plasma frequency is Drude's, unscreened. All electrons are taken to have one mean free path λ, which isn't calculated. Correlations that make electrons heavier are left out.", "These are the figures of the magnetic order that is given, and can change much with that order."], "caution": "The crystal's structure or ground state is in some doubt; see the notes after the results.", "structure": {"cell": {"a": 5.221}, "sites": [["La", "1a", 0, 0, 0], ["La", "3c", 0, 0.5, 0.5], ["N", "1b", 0.5, 0.5, 0.5]], "relaxed_in": "r²SCAN+rVV10", "starting_structure": "a calculated one from the Alexandria database"}, "values": {"plasma_frequency_eV": 3.17, "rms_fermi_velocity_1e5_m_per_s": 3.66, "resistivity_times_mean_free_path_1e-16_ohm_m2": 19.4}, "ground_state": {"method": "r²SCAN+rVV10", "program": "dft", "energy_above_hull_meV_per_atom": 79, "magnetic_order": "antiferromagnetic", "kind_of_order_is_decided_in_this_method": false}, "notes_on_the_results": {"notes": ["On their own k-mesh, these sums have 0.82 states per eV and atom at the Fermi level.", "The remaining notes are on the crystal's structure and ground state.", "The magnetic order is undecided, since the lowest states are too close to rank with confidence. DFT often gives a metal weak moments that the real one lacks, so this one's may not be real.", "In its magnetic order, a distortion shifts atoms by up to 0.02 Å, which is averaged out in the structure that is given."]}, "run_times": {"this_property": ["r²SCAN+rVV10 single point with band energies, 15 runs (20 atoms, 256 k-points, spin-polarised): from 81 s (bands at 30 k-points) to 3.3 min (bands at 320 k-points) on 16 vCPUs, summing to 33 min.", "BoltzTraP2, band interpolation and Boltzmann transport, 6 runs (20 atoms): from 4 s (34 bands, 30 irreducible k-points) to 44 s (36 bands, 1,710 irreducible k-points) on 4 vCPUs (AMD EPYC), summing to 72 s.", "Together these used 8.9 vCPU-hours."]}}